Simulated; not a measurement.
{"material": "amorphous In₂₈Zn₂₈Ga₂₆Al₁₈ oxide", "nominal_atomic_percent": {"Al": 7.63, "Ga": 11.02, "In": 11.86, "O": 57.63, "Zn": 11.86}, "how_its_cells_were_made": "The learned potential PET-MAD-S 1.6 cooled 6 melts of about 100 atoms (starting temperature 3200 to 3500 K) at 71 to 78 K/ps, with its pressure corrected to DFT's, to 45% of their starting temperature, and then to 300 K in a few ps. VASP, in r²SCAN+rVV10 without spin, then relaxed each glass's atoms and volume at 0 K. Springs kept the hot anions from pairing. So fast a quench leaves more disorder than a real glass has, and the composition may really crystallise or unmix.", "cell": "Number 2 of 6. One cell's values scatter about the glass's.", "atoms_in_the_cell": {"Al": 8, "Ga": 11, "In": 11, "O": 57, "Zn": 12}, "structure": {"method": "A learned potential's quench, last relaxed in r²SCAN+rVV10 by our DFT code.", "cubic_cell_side_angstrom": 10.742, "positions_angstrom": {"Al": [[4.23, 2.97, 0.08], [2.73, 5.6, 9.99], [1.81, 0.97, 3.51], [3.4, 8.17, 0.6], [9.39, 3.2, 2.8], [1.77, 7.4, 3.08], [5.92, 5.92, 7.17], [1.44, 8.99, 5.25]], "Ga": [[4.17, 9.58, 3.31], [9.27, 8.6, 6.69], [3.33, 7.97, 7.83], [6.53, 4.12, 1.85], [2.23, 2.81, 8.51], [10.63, 4.09, 10.61], [10.1, 3.07, 7.91], [8.33, 0.55, 4.38], [6.47, 8.69, 8.24], [1.47, 3.65, 5.41], [4.92, 6.62, 2.59]], "In": [[1.0, 0.48, 7.0], [6.89, 8.25, 4.91], [3.57, 6.38, 5.19], [7.77, 0.59, 7.35], [0.82, 6.11, 7.37], [0.03, 6.82, 0.95], [4.18, 0.16, 8.76], [1.82, 4.32, 2.32], [8.65, 9.09, 10.47], [7.69, 2.17, 10.61], [8.46, 6.04, 8.81]], "O": [[8.07, 3.13, 1.64], [9.28, 8.07, 1.43], [1.66, 0.04, 5.0], [9.55, 5.59, 10.5], [1.84, 7.85, 1.38], [4.22, 1.81, 5.0], [3.71, 2.02, 7.75], [2.62, 9.76, 7.74], [5.92, 3.38, 0.24], [0.17, 9.37, 6.51], [7.26, 1.65, 5.44], [0.52, 8.38, 3.88], [7.26, 7.66, 9.8], [6.03, 4.34, 6.36], [8.7, 0.39, 0.29], [6.23, 5.91, 1.55], [9.74, 1.23, 7.63], [5.62, 9.79, 4.37], [4.35, 6.59, 7.11], [8.21, 9.46, 8.29], [8.85, 7.5, 4.92], [9.81, 7.14, 7.73], [6.42, 5.36, 8.79], [9.66, 2.71, 9.83], [5.5, 6.79, 4.33], [4.04, 1.28, 10.52], [1.42, 5.23, 0.37], [1.42, 1.21, 9.12], [3.34, 3.98, 9.63], [2.12, 6.88, 8.89], [3.96, 6.57, 0.05], [2.94, 8.44, 4.13], [9.61, 1.65, 3.6], [4.77, 8.6, 8.92], [5.79, 3.66, 3.41], [8.21, 9.91, 5.73], [3.15, 6.03, 3.08], [3.43, 0.44, 2.77], [0.98, 0.58, 1.97], [6.89, 7.39, 6.91], [10.56, 9.58, 9.89], [4.59, 8.38, 1.91], [0.54, 6.0, 2.93], [1.04, 2.58, 6.83], [3.01, 9.63, 10.51], [10.71, 3.5, 1.66], [6.87, 1.86, 8.75], [3.01, 4.5, 5.91], [3.47, 3.25, 1.65], [8.38, 10.13, 2.99], [0.77, 4.21, 8.72], [0.31, 5.05, 5.68], [1.7, 2.76, 3.83], [8.72, 4.34, 3.96], [2.06, 7.51, 6.26], [8.73, 4.25, 7.62], [5.78, 10.41, 7.35]], "Zn": [[7.13, 3.6, 4.83], [2.58, 0.48, 0.85], [9.81, 5.85, 4.43], [1.52, 9.38, 9.35], [5.88, 6.41, 10.42], [9.46, 8.58, 3.3], [10.32, 0.79, 9.74], [4.37, 3.16, 6.31], [5.39, 0.52, 5.61], [6.91, 3.55, 7.97], [4.31, 2.42, 3.23], [9.83, 0.37, 1.97]]}}, "density": {"method": "The volume that VASP's r²SCAN+rVV10 gave after the learned potential's quench.", "known_error": "It was 4% from the measured density (root mean square) in 45 oxide glasses and dense films.", "g_per_cm3": 5.28}, "thermal_conductivity": {"method": "Calculated by the harmonic theory of Allen and Feldman, in r²SCAN+rVV10 without spin, by our plane-wave PAW DFT code. That relaxed the cell's atoms again at its volume, to 0.003 eV/Å, and found its force constants by perturbation theory, at 500 eV and Γ. They were interpolated to 4×4×4 wavevectors, with the long-ranged forces of the Born charges. A mode's diffusivity sums its couplings to the others by the heat flux, and we gave that sum's delta function a Gaussian's standard deviation of 1.1 meV, which is four spacings of the lower half of the modes. The modes have Bose–Einstein statistics, and the structure is frozen at every temperature. Anharmonicity, the long free paths of sound waves, any electrons' heat and a film's interfaces are left out.", "known_error": "It usually reads low, and it failed its check on films. For about 55 bulk oxide glasses at room temperature, it gave a median 0.8 of the measured value, and 0.65 to 1.1 for eight in ten. About a quarter of those were measured as diffusivities, which we multiplied by our own heat capacities. For 19 oxide and nitride films the median was 0.8 too, but that range was 0.5 to 1.6, and it predicted the changes between one laboratory's films no better than assuming none. In–Zn and In–Ga–Zn oxides read 0.45 to 0.75, and no oxide of Hf or Zr could be checked. Other temperatures are nearly unchecked, and the cold values can be much lower still, as Si₃N₄'s was at 100 K.", "at_300_k_w_per_m_k": 0.733, "along_x_y_and_z_at_300_k_w_per_m_k": [0.699, 0.766, 0.733], "by_temperature_w_per_m_k": {"100 K": 0.404, "150 K": 0.533, "200 K": 0.623, "250 K": 0.687, "300 K": 0.733, "400 K": 0.789, "500 K": 0.821, "600 K": 0.839}}, "dielectric_response": {"method": "Perturbation theory in r²SCAN+rVV10 by our DFT code, on a shifted 2×2×2 mesh, with the ions' part from the harmonic modes at Γ. One soft mode can dominate that part in a cell.", "known_error": "These weren't themselves checked against measurements. In 356 oxide cells both constants were a median 2% above those of a method in VASP, whose static constant erred by about 25% against measured oxides. That one was 1.6 to 1.8 times too high for five of nine films with much La or Zr, and only 0.4 to 0.6 of the four highest measured constants, those of Nb₂O₅, SrTa₂O₆, LaLuO₃ and a bismuth borate.", "electronic_dielectric_constant": 3.68, "static_dielectric_constant": 11.3, "mean_born_charges_e": {"Al": 2.76, "Ga": 2.84, "In": 3.15, "O": -1.98, "Zn": 2.07}}, "run_times": ["r²SCAN+rVV10 relaxation, perturbation theory with a field and Allen–Feldman sums in our DFT code (99 atoms): 619 s on 16 vCPUs (AMD EPYC)."]}